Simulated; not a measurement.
{"formula": "Ca2Sb2O7", "space_group": "Imma", "property": "point defect", "of": {"defect": "Sb vacancy", "site": ["Sb", "4d", 0.25, 0.25, 0.75]}, "method": {"name": "r²SCAN supercell at one k-point, searched from several starting structures in PBEsol, corrected for its size, and set against HSE06's band edges", "program": "VASP 6.6.1, with our DFT code for the band edges and the permittivity, and pydefect 0.10.1 for the correction", "known_error": "This sort of defect wasn't checked systematically, but donors' levels deeper than 0.1 eV were 0.4 eV from measured ones on average, and anion vacancies' 0.6 eV, and localised holes were up to 0.8 eV too deep; formation energies were 0.5 eV off for Schottky and Frenkel pairs, nearly all in halides, and a like calculation of neutral oxygen vacancies was 0.8 eV off."}, "notes": ["O₂ is taken as no richer than at 1000 K and 1 bar, and all else is at 0 K.", "The remaining notes are on the crystal's structure and ground state.", "The gap in r²SCAN is typically 20 to 30% too narrow, by our tests."], "caution": "Some of these results are doubtful; see the notes after them.", "values": {"host_band_gap_eV": 3.78, "stable_charges": null, "transition_levels": [{"charges": "0/-1", "above_valence_band_eV": null, "below_conduction_band_eV": null}, {"charges": "-1/-2", "above_valence_band_eV": 2.17, "below_conduction_band_eV": 1.61}, {"charges": "-2/-4", "above_valence_band_eV": null, "below_conduction_band_eV": null}, {"charges": "-4/-5", "above_valence_band_eV": 2.81, "below_conduction_band_eV": 0.97, "kind": "hole localised at the defect"}], "formation_energy_with_fermi_level_at_valence_band_top_eV": {"+3": 3.56, "+2": 5.03, "0": null, "-1": 10.39, "-2": 12.57, "-3": 15.09, "-4": 17.43, "-5": 20.24}, "formation_energy_with_fermi_level_in_mid_gap_eV": null, "growth_for_these_energies": {"favours_the_defect": "most", "chemical_potentials_from_elements_at_0_K_eV": {"Sb": -3.79}, "in_equilibrium_with": ["O₂ gas at 1000 K and 1 bar", "solid CaO from the Materials Project"]}, "opposite_growth": {"chemical_potentials_from_elements_at_0_K_eV": {"Sb": 0.0}, "in_equilibrium_with": ["elemental Sb"], "adds_to_formation_energy_eV": 3.79}, "unpaired_electrons": {"-1": 0, "-2": 1, "-4": 1, "-5": 0}}, "structure": {"cell": {"a": 7.314, "b": 10.228, "c": 7.479}, "sites": [["Ca", "4a", 0, 0, 0], ["Ca", "4c", 0.25, 0.25, 0.25], ["Sb", "4b", 0, 0, 0.5], ["Sb", "4d", 0.25, 0.25, 0.75], ["O", "4e", 0, 0.25, 0.8472], ["O", "8h", 0, 0.0938, 0.2713], ["O", "16j", 0.2086, 0.1182, 0.5634]], "relaxed_in": "r²SCAN", "starting_structure": "a calculated one from the Materials Project"}, "ground_state": {"method": "r²SCAN", "program": "our DFT code", "energy_above_hull_meV_per_atom": 0, "magnetic_order": "none"}, "notes_on_the_results": {"notes": ["Charges from +3 to −5 were calculated, in a supercell of 88 atoms whose images lie 10.5 Å apart. There, at one mean-value k-point, away from Γ, VASP relaxed 75 defect structures with PBEsol, and then, with r²SCAN, the best at each charge that the defect held. A relaxation stops, often at its first step in the second functional, once it is predicted to gain under 4 meV more in the first or 8 meV in the second, and that gain is counted. One that runs out of steps may have up to 50 meV left. The size correction (after Kumagai and Oba) uses a static permittivity of 12 to 21 by axis. Of two sites it is on the one that is lowest at a charge of −5, by 1.01 eV in PBEsol. Its other charges were started only there, and on another site its levels may differ.", "Aligned by the mean electrostatic potential, HSE06's valence-band top lies 0.84 eV below r²SCAN's, and its conduction-band bottom 0.29 eV above r²SCAN's, whose gap is 2.65 eV with the supercell's settings. These values leave out spin–orbit coupling, which hardly changes the ground state's gap. Unless it is said below, a deep level stays put while those edges move, so its depth changes by that edge's shift.", "The level (0/−1) isn't settled: at a charge of 0, its hole might trap itself in so polar a crystal, and no distortion that would trap it was calculated. The level (−2/−4) isn't settled, since if the localised hole comes out too deep, it comes out too near the valence band. The crossing (−2/−5) doesn't depend on that, and lies 2.56 eV above the valence-band top. At the level (−4/−5) the hole is localised on a single O (one with 2 Ca and 1 Sb neighbours). Its energy is taken from the orbital that it empties, in the distorted cell with that orbital filled, since r²SCAN would spread it out, and moves with the valence-band top from r²SCAN to HSE06.", "At a charge of −5, its 6 nearest O (at first 1.97 Å away) move about 0.15 Å outwards. At a charge of −2, with one unpaired electron and 86% of the atoms' spin on two O, its 6 nearest O (at first 1.97 Å away) move by up to 0.2 Å outwards and 0.2 Å inwards, and two O have formed a bond of 1.34 Å. At a charge of −1, one O atom nearby moves 1.5 Å, and then has 2 O at 1.40 to 1.48 Å. At a charge of +2, with one unpaired electron and 77% of the atoms' spin on two O, one O atom nearby moves 1.6 Å, and then has 2 O at 1.44 Å, while one other O atom moves 1.0 Å, and 5 atoms have between them formed 3 O–O bonds of 1.39 to 1.44 Å. At a charge of +3, one O atom nearby moves 1.5 Å, and then has 2 O at 1.44 Å, while one other O atom moves 1.5 Å, and 6 atoms have between them formed 4 O–O bonds of 1.44 Å. At a charge of −4 the defect has the localised hole. 73% of its orbital is on one O, with 14% on another O nearby. The first O's bond to Sb, of 1.88 Å, lengthens by 0.08 Å, and its 2 bonds to Ca, of 2.25 to 2.30 Å, lengthen by between 0.10 and 0.14 Å.", "At a charge of +1 it or the atoms near it can rearrange, but the best such structure that was found misses being stable by 0.30 eV where it comes nearest: one O atom nearby moves 1.5 Å, and then has 2 O at 1.44 Å, while one other O atom moves 1.2 Å, and 5 atoms have between them formed 3 O–O bonds of 1.44 to 1.48 Å.", "The following capture's numbers are only for information, and aren't settled, since the energy of one of its two charges isn't. At a charge of +1 the defect can capture a hole from the valence-band top, which frees 2.09 eV. The atoms then move, by 10.1 amu^½ Å in mass-weighted distance, and give 1.48 eV to phonons, so the emission peaks at 0.61 eV. Of that relaxation, 0.39 eV is the correction for the cell's size, mostly for the ions' polarisation beyond it. The motion and its forces are only those within the cell. By the forces that set off that motion, the phonons' mean energy is 45 meV, and so the Huang–Rhys factor is 33. That makes the band 0.61 eV wide at half its height in the cold, and 0.73 eV at 300 K. The two states' parabolas cross 0.06 eV up, which is the classical barrier to capture without light. Any error in HSE06's gap passes into these energies. This capture is at the level (+2/+1), 2.09 eV above the valence-band top and 1.69 eV below the conduction-band bottom. That isn't among the levels above, since the state at a charge of +1 misses being stable by 0.30 eV where it comes nearest. In that state, one O atom nearby moves 1.5 Å, and then has 2 O at 1.44 Å, while one other O atom moves 1.2 Å, and 5 atoms have between them formed 3 O–O bonds of 1.44 to 1.48 Å.", "At a charge of +1 and −1 at least one starting structure didn't settle, or rearranged the whole cell, and is left out. At a charge of −3 or above, the vacancy's holes can bond the anions around it in many ways. So further starting structures brought those anions together, or moved one towards the empty site. The most promising new structures, if any, were also relaxed in r²SCAN, and count where it finds them clearly lower. A still lower one isn't ruled out. At a charge of −5 the correction for the cell's size is 4.4 eV. It takes the charge as a point, and hasn't been tested here at so high a charge, so what rests on that state is less sure than usual.", "These further numbers aren't settled. A state at a charge of 0 isn't counted, since this method can't put a further, loosely held hole on the same footing as the trapped first one. If it is counted, then by r²SCAN's own states, at +3, +2, +1, 0, −1, −2, −3, −4 and −5, without the trapped one, (+2/0) lies 1.74 eV above the valence-band top, and (0/−1) lies 1.89 eV above the valence-band top.", "The closed shell at a charge of +1 came out unstable beside a stable open one, from whose structure it wasn't started. So a lower form or spin of it may have been missed, and its energy and levels aren't settled. That charge may be the lowest in mid-gap, so the energy there isn't settled. With the Fermi level at the conduction-band bottom, Ca on Sb's site and a distant vacancy of Ca together cost 2.5 eV less, so there this vacancy may turn into such a pair. By this method a hole also traps itself in the perfect crystal, by 0.66 eV, so no more than the rest of its depth binds it to the defect. Whether a charge more positive than 0 is stable isn't known, since that turns on an energy that this method can't give.", "These numbers aren't settled, and are only for information. The charges that came out stable are +3, +2, −1, −2, −4 and −5. With the Fermi level at the valence-band top, the formation energy came out at 7.12 eV at a charge of +1 and 10.30 eV or less at 0. A bound isn't a run's energy, but that of the next charge with a weakly bound carrier added. Counted from the valence-band top, the runs put the level (+3/+2) at 1.47 eV, the level (+2/−1) at 1.79 eV and the level (−2/−4) at 2.43 eV. In mid-gap the formation energy came out at 8.50 eV.", "The size correction reaches 4.4 eV, so the energy at a charge of −3 and −5 is less sure. Only the nearest neighbours are listed, so longer bonds may be left out. HSE06 often makes so wide a gap too narrow, by a few tenths of an eV or, in the widest, by over 2 eV, so levels may lie further from one edge or both than is given, and one just inside the true gap may be missed. The edges' error also passes into the formation energies of charged states, and of those with a shallow or localised carrier.", "The remaining notes are on the crystal's structure and ground state.", "Only estimates put some other structures of this formula higher, so one may still be lower. They rest partly on a stored DFT result in our DFT code's r²SCAN+rVV10, shifted by a fit to the scale of our DFT code's r²SCAN, and partly on structures that a learned potential relaxed, and DFT didn't."]}, "run_times": {"this_property": ["Our DFT code, r²SCAN single point (22 atoms, 45 k-points): 6 s on 4 vCPUs (Intel Xeon 6975P-C).", "Our DFT code, HSE06 single point with band energies (22 atoms, 45 k-points, bands at 2 k-points): 1.9 min on 16 vCPUs (AMD EPYC).", "Our DFT code, r²SCAN single point with band energies (22 atoms, 4×4×4 k-mesh, bands at 4 k-points): 14 s on 4 vCPUs (Intel Xeon 6975P-C).", "Our DFT code, r²SCAN DFPT Γ-point phonons, permittivity and Born charges with their ground state (22 atoms, 45 k-points, further k-points of its own for the field's response): 55 s on 16 vCPUs (AMD EPYC).", "pydefect, finite-size charge corrections, 94 runs: 2 to 4 s each on 4 vCPUs, summing to 4.0 min.", "Its runs, timed or not, include those on the perfect crystal, and any on an element, but not those behind its hull of competing phases."]}}